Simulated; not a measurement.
{"formula": "HfRhIrGa", "space_group": "I-4m2", "property": "Bader charges", "method": {"name": "r²SCAN, with Bader's analysis of the density", "program": "our DFT code", "known_error": "In our tests on over 100 crystals, our DFT code's and VASP's mean charges of an element differed by 0.01 e in the median, and by about 0.3 e at most, in perchlorates, where our DFT code's match a calculation with all the electrons."}, "notes": ["A Bader charge is not an oxidation state: in a salt it's usually smaller, and in an alloy it also counts how the atoms share the space.", "Our own script averages the atoms' charges, and gives any maximum of the density on a bond between two like atoms of a non-metal or metalloid to those atoms.", "Electrons between the atoms, as in an electride, count as an atom's unless the density has a maximum there.", "The values leave out spin–orbit coupling."], "values": {"mean_charges_e": {"Hf": 1.79, "Rh": -0.82, "Ir": -1.4, "Ga": 0.43}, "mean_basin_volumes_Å3": {"Hf": 11.7, "Rh": 17.3, "Ir": 20.5, "Ga": 12.2}}, "structure": {"cell": {"a": 4.203, "c": 6.99}, "sites": [["Hf", "2a", 0, 0, 0], ["Rh", "2c", 0, 0.5, 0.25], ["Ir", "2d", 0, 0.5, 0.75], ["Ga", "2b", 0, 0, 0.5]], "relaxed_in": "r²SCAN", "starting_structure": "a calculated one from the Open Quantum Materials Database"}, "ground_state": {"method": "r²SCAN", "program": "our DFT code", "energy_above_hull_meV_per_atom": 0, "magnetic_order": "none"}, "run_times": {"this_property": ["Our DFT code, r²SCAN single point with Bader charges (4 atoms, 3,456 k-points): 42 s on 4 vCPUs (AMD EPYC)."]}}